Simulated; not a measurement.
{"formula": "FeNi7Pd2", "space_group": "P2/m", "property": "plasma frequency and Fermi velocity", "method": {"name": "r²SCAN", "program": "The DFT code and BoltzTraP2 26.3.1", "known_error": "In our tests on 28 metals, its plasma frequencies missed the measured ones by 13% in the median and were mostly too high, most of all in the magnets Fe and FeSn, at 1.7 and 2.6 times the measured."}, "notes": ["BoltzTraP2 interpolated the bands from 1250 irreducible k-points. The sums over the Fermi surface are at 300 K, without spin–orbit coupling. The plasma frequency is Drude's, unscreened. All electrons are taken to have one mean free path λ, which isn't calculated. Correlations that make electrons heavier are left out.", "These are the figures of the magnetic order that is given, and can change much with that order.", "The remaining notes are on the crystal's structure and ground state.", "r²SCAN puts the magnetic metals Cr, Fe and Co too low in energy beside many of their compounds, so one that has been made can seem unstable, most of all where that element is among its competing phases.", "r²SCAN can give a metal moments that are too large, or that the real one lacks, and can choose the wrong order."], "caution": "The crystal's structure or ground state is in some doubt; see the notes after the results.", "values": {"plasma_frequency_eV": 5.16, "rms_fermi_velocity_1e5_m_per_s": 3.56, "resistivity_times_mean_free_path_1e-16_ohm_m2": 9.41, "lowest_plasma_frequency_eV": 4.38, "highest_plasma_frequency_eV": 6.13, "resistivity_times_mean_free_path_along_best_axis_1e-16_ohm_m2": 5.92, "resistivity_times_mean_free_path_along_worst_axis_1e-16_ohm_m2": 14.2, "spin_polarisation_of_current_percent": 63}, "structure": {"cell": {"a": 6.516, "b": 2.645, "c": 6.783, "beta": 92.82}, "sites": [["Fe", "1a", 0, 0, 0], ["Ni", "1h", 0.5, 0.5, 0.5], ["Ni", "2m", 0.4406, 0, 0.2111], ["Ni", "2n", 0.147, 0.5, 0.2818], ["Ni", "2n", 0.3008, 0.5, 0.944], ["Pd", "2m", 0.1811, 0, 0.6234]], "relaxed_in": "r²SCAN", "starting_structure": "a calculated one from the Alexandria database"}, "ground_state": {"method": "r²SCAN", "program": "dft", "energy_above_hull_meV_per_atom": 100, "magnetic_order": "ferromagnetic"}, "notes_on_the_results": {"notes": ["The plasma frequency is 6.13 eV along b, 4.80 at 15° from [10−1] and 4.38 at 17° from [101], with a root mean square of 5.16.", "The resistivity times λ is 5.92 × 10⁻¹⁶ Ω m² along b, 12.6 at 20° from c and 14.2 at 20° from the normal to the bc plane, with a harmonic mean of 9.41.", "The mean plasma frequency is 4.65 eV for the majority spin and 2.22 eV for the minority spin, which add in squares. In these sums the two spins have 0.14 and 0.79 states per eV and atom, with root-mean-square velocities of 8.19 and 1.67 × 10⁵ m/s. With one relaxation time, the current's spin polarisation is 63%, in favour of the majority spin.", "The remaining notes are on the crystal's structure and ground state.", "Started from a learned potential's guess instead, DFT relaxes the crystal into another form, with space group P2/m and 11.66 Å³ per atom, which is 25 meV per atom lower, and which the energy above the hull doesn't count."]}, "run_times": {"this_property": ["r²SCAN single point with band energies, 9 runs (10 atoms, 780 k-points, spin-polarised): from 40 s (bands at 225 k-points) to 83 s (bands at 312 k-points) on 16 vCPUs, summing to 9.4 min.", "BoltzTraP2, band interpolation and Boltzmann transport, 3 runs (10 atoms): from 38 s (25 bands, 450 irreducible k-points) to 54 s (24 bands, 169 irreducible k-points) on 4 vCPUs, summing to 2.4 min.", "Together these used 2.7 vCPU-hours."]}}